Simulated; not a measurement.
{"formula": "KCoO2", "space_group": "P4/nmm", "property": "quasiparticle band gap", "method": {"name": "G₀W₀ from r²SCAN, without phonons or spin–orbit coupling, but for the values that name the coupling", "program": "VASP 6.6.1", "known_error": "In our tests on 16 magnetic insulators of 3d metals, G₀W₀ from r²SCAN missed the measured gap, mostly an optical one, by 0.35 eV on average and by 1.1 at worst, and was usually too narrow."}, "notes": ["The d orbitals of Co are filled as in the ground state, but neither r²SCAN nor G₀W₀ has a U.", "Whether the gap is direct is judged in the zone of the magnetic cell, which is twice as large as the crystal's primitive cell and folds its bands.", "Excitations within a partly filled d shell can absorb light far below this gap.", "VASP gives the quasiparticle levels, in the ground state's magnetic order, and our own scripts extrapolate them in k-points and basis and interpolate them between k-points.", "The remaining notes are on the crystal's structure and ground state.", "r²SCAN+U can choose the wrong magnetic order, or give one to a crystal that really has none."], "caution": "The crystal's structure or ground state is in some doubt; see the notes after the results.", "structure": {"origin_choice": 2, "cell": {"a": 3.796, "c": 7.925}, "sites": [["K", "2c", 0.25, 0.25, 0.3436], ["Co", "2c", 0.25, 0.25, 0.9087], ["O", "2a", 0.75, 0.25, 0], ["O", "2c", 0.25, 0.25, 0.6899]], "relaxed_in": "r²SCAN+U (U = 2.3 eV on Co)", "starting_structure": "a measured one from the Crystallography Open Database"}, "values": {"band_gap_eV": 2.79, "gap_type": "indirect, but nearly direct", "least_direct_gap_eV": 2.89, "numerical_error_eV": 0.26, "band_gap_with_spin_orbit_eV": 2.79, "band_gap_in_r²SCAN_eV": 1.42, "quasiparticle_weight_at_valence_top": 0.61, "quasiparticle_weight_at_conduction_bottom": 0.65}, "ground_state": {"method": "r²SCAN+U", "program": "our DFT code", "energy_above_hull_meV_per_atom": 0, "band_gap_eV": 1.87, "magnetic_order": "antiferromagnetic", "kind_of_order_is_decided_in_this_method": false}, "notes_on_the_results": {"notes": ["In r²SCAN+U the valence-band top lies elsewhere.", "By their charge within the atoms' spheres, at the nearest k-points that were calculated, the states at the top are 84% Co d, and those at the bottom 64% Co d and 12% O p. In these runs r²SCAN's own gap is 1.42 eV, and these two states lie 1.69 eV apart in it. The electrons' permittivity ε∞, in the RPA on r²SCAN's orbitals, is 4.3 on the finest mesh. The quasiparticles' weights Z are 0.61 at the top and 0.65 at the bottom.", "Convergence: meshes of 4 and 8 k-points, with the screening and the empty bands cut off at 100 eV, put the two edge states 3.08 eV apart. Extrapolating the mesh changes that by +0.02 eV, and extrapolating the basis by −0.30 eV. These steps are numerical, and only their sum is G₀W₀'s gap. The basis's effect was found on a coarse mesh, in the chemical cell with parallel spins, with cutoffs of up to 400 eV, and carried to these states by a fit on their orbitals. The gap's numerical error is about ±0.26 eV, mostly from the basis.", "With spin–orbit coupling and the spins along c, the gap is 2.79 eV. The shifts are those of like states in self-consistent r²SCAN+U, at the edges' k-points and others near them in energy. That run has a U of 4 eV, starts from the collinear filling of the d orbitals, and tries no other.", "The remaining notes are on the crystal's structure and ground state.", "An atom of Co has a shortest bond of 1.73 Å, against 1.91 in the starting structure.", "The magnetic order is undecided, since the states that were compared may fill their orbitals differently."]}, "run_times": {"this_property": ["Our DFT code, r²SCAN+U single point with band energies (16 atoms, 200 k-points, bands at 1 k-point, spin-polarised): 8 s on 16 vCPUs (AMD EPYC)."]}}